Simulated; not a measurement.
{"formula": "Cu2Co3Mn3O16", "space_group": "Cm", "property": "magnetic ground state among collinear orders", "method": {"name": "r²SCAN+U (U = 3 eV on Cu, 2.3 eV on Co and 1.7 eV on Mn)", "program": "dft", "known_error": "On oxides and halides with a U in our tests, it told rightly whether a magnet has a net moment or is an antiferromagnet in 158 of 184, missed measured ordered moments by 0.3 μB on average, and gave an order to 10 of 11 that really have none. Its competing phases and elements may have used any of our builds. Put on one zero, their energies agreed within 0.13 meV per atom in nine of ten, but about one magnetic run in fifty ended in another state."}, "notes": ["The moments are spins alone, and a site's is that within a sphere whose radius is about 0.4 of its atom's shortest bond.", "A label such as Cu1 counts that element's sites, in the structure's order.", "In our tests on ten oxides and oxychlorides of divalent Cu, the gap in r²SCAN with a U missed measured ones by 0.4 eV on average, and was from 1.0 too narrow to 0.4 too wide.", "Where Cu is beyond divalent, the gap and the moments can be false: r²SCAN with a U gave both to LaCuO₃, whose films are paramagnetic metals (Wang et al., arXiv:2504.07369, 2025)."], "caution": "Some of these results are doubtful; see the notes after them.", "values": {"magnetic_order": "antiferromagnetic", "kind_of_order_is_decided_in_this_method": true, "net_moment_μB_per_formula_unit": 0.0, "site_moments_μB": {"Cu1": [0.9, -0.9], "Cu2": [0.3, -0.3], "Co1": [0.8, -0.8], "Co2": [0.93, -0.93], "Mn1": [2.62, -2.62], "Mn2": [2.57, -2.57], "O1": [0.12, -0.12], "O2": [0.26, -0.26], "O3": [0.51, -0.51], "O4": [0.06, -0.06], "O5": [0.56, -0.56], "O6": [0.04, -0.04], "O7": [0.07, -0.07], "O8": [0.1, -0.1], "O9": [0.23, -0.23], "O10": [0.18, -0.18], "O11": [0.1, -0.1], "O12": [0.22, -0.22]}, "list_of_orders": [{"order": "the ground state's order (spins opposed in none of the Co2–Co2 pairs at 2.77 Å, none of the Co2–Mn1 pairs at 2.80 Å, all of the Co1–Mn2 pairs at 2.80 Å, none at 2.82 Å, all of the Co2–Mn1 pairs at 2.82 Å and all of the Co2–Cu1 pairs at 2.89 Å)", "energy_meV_per_magnetic_atom": -60}, {"order": "spins opposed in none of the Co2–Co2 pairs at 2.77 Å, all of the Co2–Mn1 pairs at 2.80 Å, all of the Co1–Mn2 pairs at 2.80 Å, all at 2.82 Å, all of the Co2–Mn1 pairs at 2.82 Å and all of the Co2–Cu1 pairs at 2.89 Å (0.9 μB on only half of the Cu)", "energy_meV_per_magnetic_atom": -59}, {"order": "spins opposed in none of the Co2–Co2 pairs at 2.77 Å, none of the Co2–Mn1 pairs at 2.80 Å, all of the Co1–Mn2 pairs at 2.80 Å, all at 2.82 Å, none of the Co2–Mn1 pairs at 2.82 Å and all of the Co2–Cu1 pairs at 2.89 Å (0.9 μB on only half of the Cu)", "energy_meV_per_magnetic_atom": -57}, {"order": "spins opposed in all of the Co2–Co2 pairs at 2.77 Å, half of the Co2–Mn1 pairs at 2.80 Å, all of the Co1–Mn2 pairs at 2.80 Å, all at 2.82 Å, half of the Co2–Mn1 pairs at 2.82 Å and half of the Co2–Cu1 pairs at 2.89 Å (0.9 μB on only half of the Cu)", "energy_meV_per_magnetic_atom": -54}, {"order": "parallel spins", "energy_meV_per_magnetic_atom": 0}]}, "structure": {"cell": {"a": 9.749, "b": 5.607, "c": 8.873, "beta": 93.09}, "sites": [["Cu", "2a", 0, 0, 0], ["Cu", "2a", 0.3304, 0, 0.5026], ["Co", "2a", 0.4914, 0, 0.7796], ["Co", "4b", 0.0982, 0.2469, 0.2716], ["Mn", "2a", 0.8489, 0, 0.2737], ["Mn", "4b", 0.2398, 0.249, 0.7762], ["O", "2a", 0.0198, 0, 0.3813], ["O", "2a", 0.1552, 0, 0.1517], ["O", "2a", 0.1674, 0, 0.6549], ["O", "2a", 0.3279, 0, 0.886], ["O", "2a", 0.5216, 0, 0.3718], ["O", "2a", 0.6517, 0, 0.6673], ["O", "2a", 0.6769, 0, 0.1646], ["O", "2a", 0.8274, 0, 0.8799], ["O", "4b", 0.0786, 0.2593, 0.8809], ["O", "4b", 0.2599, 0.2535, 0.3808], ["O", "4b", 0.3954, 0.2166, 0.6502], ["O", "4b", 0.4354, 0.2731, 0.1532]], "relaxed_in": "r²SCAN+U (U = 3 eV on Cu, 2.3 eV on Co and 1.7 eV on Mn)", "starting_structure": "a calculated one from the Materials Project"}, "ground_state": {"method": "r²SCAN+U", "program": "dft", "energy_above_hull_meV_per_atom": 207}, "notes_on_the_results": {"notes": ["By their coarse meshes of k-points, the list's energies can be several meV off.", "One compound that might be among its lowest competing phases, Cu₂Co₃MnO₈ (structure by analogy, space group P4_332, with 56 atoms in its primitive cell), went uncalculated, so the energy above the hull may be too low.", "Spins are parallel out to 2.77 Å, and opposed in all of the Co1–Mn2 pairs at 2.80 Å and in none of the Mn2–Mn2 pairs at 2.81 Å.", "This is the lowest state found from 132 collinear starts. The list's distances and energies, per Cu or Co or Mn atom, are from rougher runs with fewer k-points, on one structure close to the final one. With the two compared states relaxed and with the full k-points, this state lies 31 meV per Cu or Co or Mn atom below parallel spins. Started afresh on this state's own structure, with no atom moved, parallel spins lie 50 meV per Cu or Co or Mn atom above it. So the difference depends much on the structure or on the orbitals' filling, and isn't a coupling of the spins alone. The list leaves out further states, from −56 up. In the list, the state at 0 is a metal.", "The electrons with a U may settle in several states, and this is the lowest that a search found in this cell."]}}